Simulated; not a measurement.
{"formula": "MgZrMn2Ge2", "space_group": "P4mm", "property": "electric field gradients and quadrupole couplings", "method": {"name": "r²SCAN", "program": "dft", "known_error": "In our tests on 74 crystals, none a known magnet or with a U, 83 quadrupole couplings lay typically 10% from the measured ones, but small ones can be far off, and in four salts with nearly degenerate d orbitals Fe's Mössbauer splittings were mostly 1.6 to 3 times too large."}, "notes": ["The gradients are for atoms at rest. Vzz is the tensor's principal value of largest size. A coupling is the size of eQVzz/h, for the isotope's tabulated quadrupole moment Q (Stone, IAEA, INDC(NDS)-0833, 2021). A site's number counts its element's sites in the structure's order.", "The gradients are those of the magnetic state, whose order, uneven filling of the orbitals or slight distortion can give a site a gradient or an asymmetry that the structure's symmetry forbids. Where it makes a site's atoms differ, the largest is given. An NQR line leaves out the hyperfine field of that order, which would split it.", "The remaining notes are on the crystal's structure and ground state.", "r²SCAN can give a metal moments that are too large, or that the real one lacks, and can choose the wrong order.", "r²SCAN's large moments on Mn made several metals' volumes over 5% too large in our tests."], "caution": "Some of these results are doubtful; see the notes after them.", "structure": {"cell": {"a": 3.905, "c": 6.804}, "sites": [["Mg", "1a", 0, 0, 0], ["Zr", "1b", 0.5, 0.5, 0.3183], ["Mn", "2c", 0.5, 0, 0.6623], ["Ge", "1a", 0, 0, 0.4058], ["Ge", "1b", 0.5, 0.5, 0.9104]], "relaxed_in": "r²SCAN", "starting_structure": "a calculated one from the Open Quantum Materials Database"}, "values": {"sites": {"Mg": {"Vzz_1e21_V_per_m2": -1.07, "asymmetry": 0.0, "isotope": "25Mg", "quadrupole_coupling_size_MHz": 5.16, "highest_NQR_line_MHz": 1.55}, "Zr": {"Vzz_1e21_V_per_m2": -4.95, "asymmetry": 0.0, "isotope": "91Zr", "quadrupole_coupling_size_MHz": 21.1, "highest_NQR_line_MHz": 6.32}, "Mn": {"Vzz_1e21_V_per_m2": -2.07, "asymmetry": 0.22, "Vzz_axis": "at right angles to c", "isotope": "55Mn", "quadrupole_coupling_size_MHz": 16.5, "highest_NQR_line_MHz": 4.9}, "Ge1": {"Vzz_1e21_V_per_m2": 5.25, "asymmetry": 0.0, "isotope": "73Ge", "quadrupole_coupling_size_MHz": 24.9, "highest_NQR_line_MHz": 4.15}, "Ge2": {"Vzz_1e21_V_per_m2": -7.83, "asymmetry": 0.0, "isotope": "73Ge", "quadrupole_coupling_size_MHz": 37.1, "highest_NQR_line_MHz": 6.18}}}, "ground_state": {"method": "r²SCAN", "program": "dft", "energy_above_hull_meV_per_atom": 70, "magnetic_order": "antiferromagnetic"}, "notes_on_the_results": {"notes": ["By Löwdin's projections, Mn's d orbitals hold 5.71 electrons, and dxy + dx²−y² − (dxz + dyz)/2 − dz² is −0.04, with z along the axis of Vzz. These counts move charge from anions to cations, so they compare only between sites with like neighbours, and to about 0.03 electron. A positive imbalance makes Vzz more positive, but uneven p orbitals, which aren't counted, often outweigh it.", "At Mg, Zr, Ge1 and Ge2, a coarser mesh of k-points may change the gradient by up to a quarter, or by 0.04 × 10²¹ V/m² where it is small."]}, "run_times": {"this_property": ["r²SCAN single point with electric field gradients, 2 runs (12 atoms, spin-polarised): 27 s (486 k-points) and 35 s (864 k-points) on 16 vCPUs (AMD EPYC).", "r²SCAN single point (12 atoms, 486 k-points, spin-polarised): 34 s on 16 vCPUs (AMD EPYC).", "Together these used 26 vCPU-minutes."]}}